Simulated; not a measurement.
{"fragment": "Al(CH3)3", "formula": "AlC3H9", "covered_by": "CH3*, 3 in the cell, or 2.8 a nm²", "face": "RuAl(100)", "about": "Part of a network of reactions for the thermal atomic layer deposition of RuAl on itself. The slab was cut from the crystal at rev-vdW-DF2's lattice (a = 2.993 Å), and is 8.8 Å thick, with its lowest 57% of atoms held and Al outermost. In rev-vdW-DF2 it had the lowest surface energy of 8 endings of 5 low-index faces that aren't polar, each in its smallest cell, at chemical potentials midway between those of the film's equilibria with its two neighbouring solids. In rev-vdW-DF2's tests of this slab with Cl, CO and an adatom, a finer k-mesh than the energies' moved an energy of adsorption by up to 0.02 eV (0.9%), a wider cell (where the site was the same) by 0.02 eV (0.9%), and more held layers by 0.02 eV (1.2%), where the percentages are of those energies' mean size.", "method": "Plane-wave PAW DFT in our DFT code. rev-vdW-DF2 made the structures and vibrations, from starts that learned potentials proposed, and r²SCAN+rVV10, optB88-vdW and RPBE are single points on those structures. optB88-vdW is close kin to rev-vdW-DF2, so their agreement shows little. RPBE has no dispersion, so it binds large fragments too weakly, to the slab and to each other. A star marks what is adsorbed. Energies are electronic, with no zero-point energy unless they say so. PET-MAD ran with D3 dispersion. The slab is Al48Ru36, with its lowest 48 atoms held, in a cell of 1.07 nm² by 27.5 Å, with a dipole correction. Its k-mesh is 2×2 shifted for structures and 3×3 for energies, which are extrapolated from a Gaussian smearing of 0.2 eV. Each energy had a search for lower electronic states. rev-vdW-DF2's also tested for a magnet, and the other methods have spin only where it found one. In a bond or a structure the slab's atoms are marked (s) and the layer's (l), and z is from the slab's highest atom under the layer alone. Atoms count as bonded within 1.22 times the sum of their covalent radii plus 0.1 Å, and hollows of different stacking aren't told apart. Wavenumbers are with the slab held still, so by the reduced mass the stretch of a bond to one of its atoms is too low, by up to about half where that atom is much the lighter. The layer is held still too, so the stretch of a heavy atom's bond to one of its light atoms can be several times too low. The layer's copies are spectators, and whatever the equation names is added to them. Every structure has that same count, which stay whole on the slab but are arranged anew, and its energy is taken against the layer alone, as its own search arranged it, which needn't be the lowest way. What is added can squeeze the spectators into the rest of a small cell, which can cost more than on a wide face at this coverage. Only a metal atom that is added, bare or in a complex, may bond to spectators, and not if one of its ligands is their like. Any other bond to one counts as another species, and so as another step. Whether such a layer would form, or last at a process's temperature, isn't tested here.", "the_layer_alone_in_rev-vdW-DF2": {"copies_by_their_bonds": {"C to 1 Al": 3}}, "known_errors": ["Against 9 binding energies of H, O and small molecules on Ru, Rh and Ir, derived from measurements, the mean absolute error was 0.33 eV (29% of the mean size) in rev-vdW-DF2, 0.49 (43%) in r²SCAN+rVV10, 0.33 (29%) in optB88-vdW and 0.29 (25%) in RPBE. In rev-vdW-DF2, all of them were too strong. RPBE's error is mostly that of NH₃ and two alkanes, which it binds too weakly or not at all. In rev-vdW-DF2, 7 differences between them of over 0.2 eV (0.61 on average) were 25% off, and 100% had the right sign. So rev-vdW-DF2 missed our pass mark (0.2 eV and 25%, with differences under 50% off and 85% right in sign). Trends between faces are barely tested. No measured case had a halogen, a precursor or a large ligand, or was on Mo or a compound.", "In all 26 whole reactions that were checked against tabulated enthalpies (of metal halides, carbonyls and RuO₄), all four methods put the way from the gaseous precursor to the film too far uphill, by a mean 1.6 to 1.9 eV a molecule (47% to 57% of the mean size). Their spread doesn't show this error, and how it's shared among the steps is unknown.", "That check is of clean faces. Among spectators only two values were checked, water's binding among O on Ru and CO's barrier to burning among O on Rh (with 0.44 of a layer, against the measured 0.5), and the mean absolute error was 0.18 eV (20% of the mean size) in rev-vdW-DF2, 0.33 (37%) in r²SCAN+rVV10, 0.18 (21%) in optB88-vdW and 0.27 (30%) in RPBE. These are too few for a pass.", "A lower arrangement may exist. A fragment that is no step's reactant has seldom had such a start.", "Of 161 random states and tops on covered faces, a search twice as long from another seed found one lower by over 0.1 eV for 29 (18%), by 1.12 eV at most, and only a higher one for 25. It found one for 1 of the 2 that had none.", "In 14 random cases with no spin in the narrower cells, VASP's r²SCAN+rVV10 gave the saddles' heights over their two ends within 0.008 eV of this program's on average (1.0% of their mean size), and 0.04 eV at worst."], "search": "The learned potential PET-MAD relaxed 56 starts, and then 32 changes to the lowest. The starts brought the free molecule down onto the layer or into a hole in it, or took its poses from the clean face, so a lower form may lie behind a barrier. Some were set aside, as it bonded to a spectator (15 starts). Another learned potential relaxed the lowest again. DFT relaxed 6 of the proposed structures.", "reaction": "Al(CH3)3(g) → Al(CH3)3*", "its_energy_eV": {"covered": {"rev-vdW-DF2": -1.6, "r²SCAN+rVV10": -1.86, "optB88-vdW": -1.6, "RPBE": -0.4, "range": "1.46 eV, 107% of their mean size (0.26 eV without RPBE)", "signs": "agree"}, "clean": {"rev-vdW-DF2": -1.49, "r²SCAN+rVV10": -1.71, "optB88-vdW": -1.47, "RPBE": -0.55}}, "rise_from_the_clean_face_eV": {"rev-vdW-DF2": -0.11, "r²SCAN+rVV10": -0.15, "optB88-vdW": -0.13, "RPBE": 0.15, "range": "0.30 eV, 222% of their mean size (0.04 eV without RPBE)", "signs": "differ, but only by RPBE's"}, "entrance": "PET-MAD pressed the molecule through the layer onto the slab and lifted it off in several ways, and DFT relaxed only the highest point of the lowest one or two, with the height of its centre held and springs that keep its bonds from stretching far, which can raise it. A point whose layer then moved by over 0.8 Å is passed over, so the easiest way in may be lower. It lay 3.0 Å from the slab, and at -0.25 eV against the free molecule in rev-vdW-DF2. So no clear barrier over the gas was seen, but the potential may hide one further in.", "in_rev-vdW-DF2": {"bonded": "Al to 4 Al and 1 Ru; C to 1 Al (×2)", "bonded_on_the_clean_face": "Al to 4 Al and 1 Ru; C to 1 Al (×2)", "bonds_to_the_slab_Å": {"Al1–Al(s)": [2.6, 2.61, 2.98, 2.99], "Al1–Ru(s)": [2.69], "C2–Al(s)": [2.24], "C10–Al(s)": [2.25]}, "own_bonds_Å": {"Al1–C2": 2.13, "Al1–C6": 1.98, "Al1–C10": 2.12}, "bader_charge_e": -0.3, "bader_charges_e": {"Al1": 2.11, "C2": -0.9, "C6": -0.7, "C10": -0.89}, "work_function_eV": {"the_layer_alone": 4.3, "with_it": 4.06}, "wavenumbers_cm-1": "78 106 114 149 166 169 178 189 215 239 265 316 432 444 516 555 604 614 658 665 670 1190 1203 1225 1380 1382 1383 1393 1397 1403 2905 2906 2909 2949 2957 2969 2985 3002 3005", "to_the_nearest_spectators_Å": ["H13–H(l) 2.22", "H12–H(l) 2.30", "H7–H(l) 2.51"], "structure_Å": "Al1 0.00 0.00 1.39; C2 2.02 0.02 2.06; H3 3.03 0.41 1.83; H4 2.18 -1.01 2.42; H5 1.72 0.64 2.92; C6 -0.82 -1.26 2.69; H7 -1.92 -1.29 2.63; H8 -0.47 -2.30 2.57; H9 -0.55 -0.94 3.71; C10 -0.74 1.87 2.07; H11 -0.01 1.89 2.90; H12 -1.72 1.60 2.48; H13 -0.81 2.94 1.80; Ru(s) -0.15 -0.21 -1.29; Al(s) -0.66 1.98 -0.18; Al(s) -2.33 -0.70 -0.35; Al(s) 0.21 -2.42 -0.34; Al(s) 2.07 0.16 -0.17; H(l) -1.34 5.01 2.44; H(l) -3.80 0.62 2.41; H(l) -3.05 -3.52 2.41"}, "run_times": ["a search for a fragment's layers with the learned potential PET-MAD (140 atoms): 3,608 s on 16 vCPUs (AMD EPYC).", "anneals by molecular dynamics, and relaxations with a learned potential, and not DFT (96 atoms): 117 s on one shared H100.", "relaxations with a learned potential, and not DFT, 2 runs (96 to 109 atoms): 1 to 2 s each on one shared H100.", "rev-vdW-DF2 relaxation of a slab in our DFT code, 11 runs (96 to 109 atoms): 82 to 735 s each on 16 vCPUs (AMD EPYC, Intel Xeon).", "rev-vdW-DF2 single point on a slab in our DFT code, with a search for lower electronic states, 7 runs (96 to 109 atoms): 47 to 730 s each on 16 vCPUs (AMD EPYC, Intel Xeon).", "a search for a fragment's poses with the learned potential PET-MAD (97 atoms): 335 s on 16 vCPUs (AMD EPYC).", "a search for a fragment's poses among spectators with the learned potential PET-MAD (109 atoms): 662 s on 16 vCPUs (Intel Xeon).", "r²SCAN+rVV10 single point on a slab in our DFT code, with a search for lower electronic states, 4 runs (96 to 109 atoms): 123 to 749 s each on 16 vCPUs (AMD EPYC, Intel Xeon).", "optB88-vdW single point on a slab in our DFT code, with a search for lower electronic states, 4 runs (96 to 109 atoms): 42 to 105 s each on 16 vCPUs (AMD EPYC, Intel Xeon).", "RPBE single point on a slab in our DFT code, with a search for lower electronic states, 4 runs (96 to 109 atoms): 27 to 124 s each on 16 vCPUs (AMD EPYC, Intel Xeon).", "rev-vdW-DF2 force constants of an adsorbate by finite differences in our DFT code, 3 runs (109 atoms): 449 to 939 s each on 16 vCPUs (AMD EPYC, Intel Xeon).", "rev-vdW-DF2 relaxation with a molecule's height held in our DFT code, with the learned potential PET-MAD choosing the steps, 2 runs (109 atoms): 84 to 100 s each on 16 vCPUs (Intel Xeon)."]}